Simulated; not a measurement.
{"formula": "Ti2CuZn", "space_group": "P4/mmm", "property": "orbital make-up of the electronic states", "method": {"name": "r²SCAN, with Löwdin's projections of the states", "program": "our DFT code", "known_error": "In our tests on 61 crystals, our DFT code and VASP agreed within 0.05 eV on a centre and 1 point on a share nine times in ten, but another choice of orbitals often changes a share by 10 to 60% of itself, and typically moves a centre by 0.1 eV, or by 0.3 for an early metal's d and 0.7 for a metal's p."}, "notes": ["Our DFT code projects the states on free atoms' orbitals, made orthogonal by Löwdin's method, and our own script averages over energy, so counts and shares are approximate.", "A shell's centre is the mean energy of the middle 80% of its filled states, over all its element's atoms, and its marks are the means around their 10% and 90% points. Its count includes its share of the bonds, so a formally empty shell has one too.", "In our tests against measurement (in arXiv:1505.05245 and arXiv:2007.11150), r²SCAN put the d states of Zn and Cd 1.6 to 3.2 eV too high.", "Energies are from the Fermi level, and states are counted down to −12 eV, or −17 for Ti 3d and Zn 3d. A shell may have gaps between its marks, so its centre is a mean and needn't be a level. Weight in a distant band can pull a mark far out, and the centre too.", "Densities of states are of both spins, and are converged to about 5%, except beside narrow peaks and in dips. Those at the Fermi level are averaged over about 0.1 eV, so beside a steep edge they take in its tail.", "The rest of the states lies in shells that aren't named, such as most elements' outer s, or in no orbital, as between the atoms. Most metals' empty p shells aren't projected on, so their neighbours' counts and shares take in part of that weight.", "The remaining notes are on the crystal's structure and ground state.", "r²SCAN can give a metal moments that are too large, or that the real one lacks, and can choose the wrong order."], "values": {"filled_shells": {"Ti 3d": {"electrons_per_atom": 3.1, "centre_eV": -1.47, "lower_mark_eV": -4.1, "upper_mark_eV": -0.3}, "Cu 3d": {"electrons_per_atom": 9.7, "centre_eV": -3.29, "lower_mark_eV": -3.8, "upper_mark_eV": -2.4}, "Zn 3d": {"electrons_per_atom": 9.9, "centre_eV": -7.22, "lower_mark_eV": -7.3, "upper_mark_eV": -7.1}}, "states_at_the_fermi_level_per_eV_per_atom": 0.68, "mean_states_per_eV_per_atom_in_ranges_from_the_fermi_level": {"−1.5 to 0 eV": 0.9, "−0.3 to 0 eV": 0.76, "0 to 0.3 eV": 0.61, "0 to 1.5 eV": 0.72}, "shares_at_the_fermi_level_percent": {"Ti 3d": 73, "Cu 3d": 6, "Zn 3d": 1, "the rest": 21}, "states_at_the_fermi_level_per_eV_per_atom_of_its_element": {"Ti 3d": 0.99, "Cu 3d": 0.15, "Zn 3d": 0.018}}, "structure": {"cell": {"a": 3.956, "c": 3.781}, "sites": [["Ti", "2e", 0, 0.5, 0.5], ["Cu", "1a", 0, 0, 0], ["Zn", "1c", 0.5, 0.5, 0]], "relaxed_in": "r²SCAN", "starting_structure": "a calculated one from the Alexandria database"}, "ground_state": {"method": "r²SCAN", "program": "our DFT code", "energy_above_hull_meV_per_atom": 41, "magnetic_order": "ferromagnetic"}, "notes_on_the_results": {"notes": ["Within 1.5 eV of the Fermi level the density of states, per eV and atom and averaged over about 0.1 eV, is highest (1.12) at −0.55 eV. Within 1.5 eV of the Fermi level it is lowest (0.59) at +0.30 eV."]}, "run_times": {"this_property": ["Our DFT code, r²SCAN single point with density of states (4 atoms, 9×9×9 k-mesh, 17×17×17 k-mesh for the density of states, spin-polarised): 49 s on 4 vCPUs (AMD EPYC)."]}}